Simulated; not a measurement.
{"series": "on α-cristobalite SiO₂(101) with 4.9 single silanols per nm²: first LaCp₃ binds at O–H and loses Cp as CpH; then H₂O replaces the grafted group's Cp with OH, releasing CpH (twice); and in this step ZrL₄ binds at the grafted group's O–H and loses L as HL", "what_changes": "the ligand L", "about": "These values are gathered from the members' own records, and the series may have further members that aren't given here. A pair of members is compared in the methods that have both. The methods disagree on it if two put it in opposite orders, each by more than any stated margin, and it's otherwise too close to tell if one is within that margin. Signs are counted likewise. A percentage is null where the mean size is within the margin. Agreement between methods doesn't show that they're right.", "quantities": [{"quantity": "the largest rise on the whole way from the reactants to the products, any desorption included, in eV", "methods_and_checks": ["Plane-wave PAW DFT on slabs in VASP 6.6.1, with no zero-point terms. A learned potential proposed the structures, r²SCAN+rVV10 converged them, and any other method is a single point on those. This sort of step missed our check against measurements. Against 4 measured apparent activation energies, of silanes with silica's OH and of water with Al–CH₃, with zero-point terms added, r²SCAN+rVV10 was off by 0.27 eV on average (31% of their mean size), and too low in 2. On the same structures the error was 0.26 eV (30%) in HSE06-D3(BJ), 0.28 eV (33%) in rev-vdW-DF2, 0.48 eV (56%) in RPBE. Of 5 differences over 0.3 eV between those cases, r²SCAN+rVV10 had the right sign in 3, and was off by 0.45 eV (55%) on average. One reference was measured in supercritical CO₂, and one is our slope through two measured rates. No barrier of a metal precursor, or on a nitride, was checked. As a rough test of energies, one molecule's ligand exchanges in r²SCAN+rVV10 released this share of a whole cycle's measured heat, which includes the film's condensation: 72% for Al₂O₃. These checks, and any counts of repeated searches, are from calculations in our DFT code, another code. On our DFT code's structures for 81 cases, VASP's barriers and energies differed from that code's by a mean 0.016 eV in r²SCAN+rVV10 (1.4% of their mean size), by 0.009 eV or less in HSE06-D3(BJ) and RPBE (under 1%), and by 0.031 eV in rev-vdW-DF2 (3%). In the 38 quickest of 64 cases that were repeated whole, r²SCAN+rVV10's values differed by a median 0.013 eV (1%). But three of those searches ended with another path or site, and had values up to fourfold, or 1.5 eV, apart. RPBE has no dispersion term, so can put a state that dispersion binds, as it does a large adsorbed molecule, far too high. The methods' agreement is therefore also counted without it."], "members": [{"member": "Cl", "note": "Its own record lists a doubt. Its largest rise ends at a product far above its lowest. It counts from a metastable hydroxide, unlike some other steps on grafted hydroxides, so a difference from those can be that of their forms. In such a lowest product the bridging O usually keeps an H, and the graft can gain a further bond to the surface, which the value includes.", "r²SCAN+rVV10": 1.48, "HSE06-D3(BJ)": 1.4, "rev-vdW-DF2": 1.26, "RPBE": 0.9}, {"member": "NMe₂", "note": "Its own record lists a doubt. Its largest rise ends at a product far above its lowest. It counts from a metastable hydroxide, unlike some other steps on grafted hydroxides, so a difference from those can be that of their forms. In such a lowest product the bridging O usually keeps an H, and the graft can gain a further bond to the surface, which the value includes.", "r²SCAN+rVV10": 1.12, "HSE06-D3(BJ)": 1.0, "rev-vdW-DF2": 1.03, "RPBE": 0.55}], "agreement": {"margin": 0.03, "all methods but RPBE": {"on_each_member's_sign": {"agree": 2, "disagree": 0}, "on_each_pair's_order": {"agree": 1, "disagree": 0}}, "all methods": {"on_each_member's_sign": {"agree": 2, "disagree": 0}, "on_each_pair's_order": {"agree": 1, "disagree": 0}}, "HSE06-D3(BJ) against r²SCAN+rVV10": {"on_each_member's_sign": {"agree": 2, "disagree": 0}, "on_each_pair's_order": {"agree": 1, "disagree": 0}, "mean_difference": -0.1, "mean_absolute_difference_as_percent_of_the_mean_size": 7.7, "mean_absolute_difference_in_changes_between_members_as_percent_of_their_mean_size": 11.1}, "rev-vdW-DF2 against r²SCAN+rVV10": {"on_each_member's_sign": {"agree": 2, "disagree": 0}, "on_each_pair's_order": {"agree": 1, "disagree": 0}, "mean_difference": -0.155, "mean_absolute_difference_as_percent_of_the_mean_size": 11.9, "mean_absolute_difference_in_changes_between_members_as_percent_of_their_mean_size": 36.1}, "RPBE against r²SCAN+rVV10": {"on_each_member's_sign": {"agree": 2, "disagree": 0}, "on_each_pair's_order": {"agree": 1, "disagree": 0}, "mean_difference": -0.575, "mean_absolute_difference_as_percent_of_the_mean_size": 44.2, "mean_absolute_difference_in_changes_between_members_as_percent_of_their_mean_size": 2.8}}}, {"quantity": "the adsorption energy, in eV", "methods_and_checks": ["Plane-wave PAW DFT on slabs in VASP 6.6.1, with no zero-point terms. A learned potential proposed the structures, r²SCAN+rVV10 converged them, and any other method is a single point on those. This sort of step missed our check against measurements. Against 4 measured apparent activation energies, of silanes with silica's OH and of water with Al–CH₃, with zero-point terms added, r²SCAN+rVV10 was off by 0.27 eV on average (31% of their mean size), and too low in 2. On the same structures the error was 0.26 eV (30%) in HSE06-D3(BJ), 0.28 eV (33%) in rev-vdW-DF2, 0.48 eV (56%) in RPBE. Of 5 differences over 0.3 eV between those cases, r²SCAN+rVV10 had the right sign in 3, and was off by 0.45 eV (55%) on average. One reference was measured in supercritical CO₂, and one is our slope through two measured rates. No barrier of a metal precursor, or on a nitride, was checked. As a rough test of energies, one molecule's ligand exchanges in r²SCAN+rVV10 released this share of a whole cycle's measured heat, which includes the film's condensation: 72% for Al₂O₃. These checks, and any counts of repeated searches, are from calculations in our DFT code, another code. On our DFT code's structures for 81 cases, VASP's barriers and energies differed from that code's by a mean 0.016 eV in r²SCAN+rVV10 (1.4% of their mean size), by 0.009 eV or less in HSE06-D3(BJ) and RPBE (under 1%), and by 0.031 eV in rev-vdW-DF2 (3%). In the 38 quickest of 64 cases that were repeated whole, r²SCAN+rVV10's values differed by a median 0.013 eV (1%). But three of those searches ended with another path or site, and had values up to fourfold, or 1.5 eV, apart. RPBE has no dispersion term, so can put a state that dispersion binds, as it does a large adsorbed molecule, far too high. The methods' agreement is therefore also counted without it."], "members": [{"member": "Cl", "note": "Its own record lists a doubt. Its largest rise ends at a product far above its lowest. It counts from a metastable hydroxide, unlike some other steps on grafted hydroxides, so a difference from those can be that of their forms. In such a lowest product the bridging O usually keeps an H, and the graft can gain a further bond to the surface, which the value includes.", "r²SCAN+rVV10": -2.26, "HSE06-D3(BJ)": -2.34, "rev-vdW-DF2": -2.0, "RPBE": -1.07}, {"member": "NMe₂", "note": "Its own record lists a doubt. In its adsorbed state a bond of the surface's own has already changed. Its largest rise ends at a product far above its lowest. It counts from a metastable hydroxide, unlike some other steps on grafted hydroxides, so a difference from those can be that of their forms. In such a lowest product the bridging O usually keeps an H, and the graft can gain a further bond to the surface, which the value includes.", "r²SCAN+rVV10": -2.71, "HSE06-D3(BJ)": -2.62, "rev-vdW-DF2": -2.43, "RPBE": -0.38}], "agreement": {"margin": 0.03, "all methods but RPBE": {"on_each_member's_sign": {"agree": 2, "disagree": 0}, "on_each_pair's_order": {"agree": 1, "disagree": 0}}, "all methods": {"on_each_member's_sign": {"agree": 2, "disagree": 0}, "on_each_pair's_order": {"agree": 0, "disagree": 1}}, "HSE06-D3(BJ) against r²SCAN+rVV10": {"on_each_member's_sign": {"agree": 2, "disagree": 0}, "on_each_pair's_order": {"agree": 1, "disagree": 0}, "mean_difference": 0.005, "mean_absolute_difference_as_percent_of_the_mean_size": 3.4, "mean_absolute_difference_in_changes_between_members_as_percent_of_their_mean_size": 37.8}, "rev-vdW-DF2 against r²SCAN+rVV10": {"on_each_member's_sign": {"agree": 2, "disagree": 0}, "on_each_pair's_order": {"agree": 1, "disagree": 0}, "mean_difference": 0.27, "mean_absolute_difference_as_percent_of_the_mean_size": 10.9, "mean_absolute_difference_in_changes_between_members_as_percent_of_their_mean_size": 4.4}, "RPBE against r²SCAN+rVV10": {"on_each_member's_sign": {"agree": 2, "disagree": 0}, "on_each_pair's_order": {"agree": 0, "disagree": 1}, "mean_difference": 1.76, "mean_absolute_difference_as_percent_of_the_mean_size": 70.8, "mean_absolute_difference_in_changes_between_members_as_percent_of_their_mean_size": 253.3}}}, {"quantity": "the reaction energy, in eV", "methods_and_checks": ["Plane-wave PAW DFT on slabs in VASP 6.6.1, with no zero-point terms. A learned potential proposed the structures, r²SCAN+rVV10 converged them, and any other method is a single point on those. This sort of step missed our check against measurements. Against 4 measured apparent activation energies, of silanes with silica's OH and of water with Al–CH₃, with zero-point terms added, r²SCAN+rVV10 was off by 0.27 eV on average (31% of their mean size), and too low in 2. On the same structures the error was 0.26 eV (30%) in HSE06-D3(BJ), 0.28 eV (33%) in rev-vdW-DF2, 0.48 eV (56%) in RPBE. Of 5 differences over 0.3 eV between those cases, r²SCAN+rVV10 had the right sign in 3, and was off by 0.45 eV (55%) on average. One reference was measured in supercritical CO₂, and one is our slope through two measured rates. No barrier of a metal precursor, or on a nitride, was checked. As a rough test of energies, one molecule's ligand exchanges in r²SCAN+rVV10 released this share of a whole cycle's measured heat, which includes the film's condensation: 72% for Al₂O₃. These checks, and any counts of repeated searches, are from calculations in our DFT code, another code. On our DFT code's structures for 81 cases, VASP's barriers and energies differed from that code's by a mean 0.016 eV in r²SCAN+rVV10 (1.4% of their mean size), by 0.009 eV or less in HSE06-D3(BJ) and RPBE (under 1%), and by 0.031 eV in rev-vdW-DF2 (3%). In the 38 quickest of 64 cases that were repeated whole, r²SCAN+rVV10's values differed by a median 0.013 eV (1%). But three of those searches ended with another path or site, and had values up to fourfold, or 1.5 eV, apart. RPBE has no dispersion term, so can put a state that dispersion binds, as it does a large adsorbed molecule, far too high. The methods' agreement is therefore also counted without it."], "members": [{"member": "Cl", "note": "Its own record lists a doubt. Its largest rise ends at a product far above its lowest. It counts from a metastable hydroxide, unlike some other steps on grafted hydroxides, so a difference from those can be that of their forms. In such a lowest product the bridging O usually keeps an H, and the graft can gain a further bond to the surface, which the value includes.", "r²SCAN+rVV10": -1.68, "HSE06-D3(BJ)": -1.79, "rev-vdW-DF2": -1.48, "RPBE": -0.82}, {"member": "NMe₂", "note": "Its own record lists a doubt. Its largest rise ends at a product far above its lowest. It counts from a metastable hydroxide, unlike some other steps on grafted hydroxides, so a difference from those can be that of their forms. In such a lowest product the bridging O usually keeps an H, and the graft can gain a further bond to the surface, which the value includes.", "r²SCAN+rVV10": -2.84, "HSE06-D3(BJ)": -2.84, "rev-vdW-DF2": -2.57, "RPBE": -1.37}], "agreement": {"margin": 0.03, "all methods but RPBE": {"on_each_member's_sign": {"agree": 2, "disagree": 0}, "on_each_pair's_order": {"agree": 1, "disagree": 0}}, "all methods": {"on_each_member's_sign": {"agree": 2, "disagree": 0}, "on_each_pair's_order": {"agree": 1, "disagree": 0}}, "HSE06-D3(BJ) against r²SCAN+rVV10": {"on_each_member's_sign": {"agree": 2, "disagree": 0}, "on_each_pair's_order": {"agree": 1, "disagree": 0}, "mean_difference": -0.055, "mean_absolute_difference_as_percent_of_the_mean_size": 2.4, "mean_absolute_difference_in_changes_between_members_as_percent_of_their_mean_size": 9.5}, "rev-vdW-DF2 against r²SCAN+rVV10": {"on_each_member's_sign": {"agree": 2, "disagree": 0}, "on_each_pair's_order": {"agree": 1, "disagree": 0}, "mean_difference": 0.235, "mean_absolute_difference_as_percent_of_the_mean_size": 10.4, "mean_absolute_difference_in_changes_between_members_as_percent_of_their_mean_size": 6.0}, "RPBE against r²SCAN+rVV10": {"on_each_member's_sign": {"agree": 2, "disagree": 0}, "on_each_pair's_order": {"agree": 1, "disagree": 0}, "mean_difference": 1.16, "mean_absolute_difference_as_percent_of_the_mean_size": 51.5, "mean_absolute_difference_in_changes_between_members_as_percent_of_their_mean_size": 52.6}}}]}